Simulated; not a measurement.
{"material": "amorphous B₅₇Mg₁₉Al₁₈Si₆ oxide", "nominal_atomic_percent": {"Al": 7.39, "B": 23.41, "Mg": 7.8, "O": 58.93, "Si": 2.46}, "how_its_cells_were_made": "The learned potential PET-MAD-S 1.6 cooled 6 melts of about 100 atoms (starting temperature 2700 to 3500 K) at 74 to 95 K/ps, with its pressure corrected to DFT's, to 45% of their starting temperature, and then to 300 K in a few ps. VASP, in r²SCAN+rVV10 without spin, then relaxed each glass's atoms and volume at 0 K. Springs kept the hot anions from pairing. So fast a quench leaves more disorder than a real glass has, and the composition may really crystallise or unmix.", "cell": "Number 2 of 6. One cell's values scatter about the glass's.", "atoms_in_the_cell": {"Al": 7, "B": 23, "Mg": 8, "O": 59, "Si": 3}, "structure": {"method": "A learned potential's quench, last relaxed in r²SCAN+rVV10 by our DFT code.", "cubic_cell_side_angstrom": 10.528, "positions_angstrom": {"Al": [[6.83, 9.65, 0.52], [10.45, 9.05, 9.22], [9.83, 4.59, 1.93], [3.71, 2.72, 8.26], [3.09, 5.39, 8.28], [5.5, 4.48, 10.36], [2.69, 2.0, 3.83]], "B": [[1.36, 10.25, 4.98], [6.45, 3.46, 8.21], [4.71, 7.76, 8.34], [5.07, 5.12, 3.81], [7.35, 7.07, 4.84], [1.18, 3.19, 0.51], [6.42, 7.28, 10.15], [0.04, 3.32, 4.17], [2.9, 1.36, 0.06], [10.04, 10.18, 1.3], [2.84, 7.63, 0.76], [10.53, 9.07, 3.44], [0.66, 6.72, 3.53], [1.32, 5.62, 0.43], [5.47, 8.73, 4.9], [4.23, 3.4, 2.12], [3.84, 9.8, 1.0], [7.37, 5.81, 2.89], [9.77, 2.0, 0.04], [6.44, 10.46, 3.05], [5.51, 1.72, 4.31], [2.69, 8.74, 8.99], [1.8, 0.97, 7.06]], "Mg": [[5.74, 1.67, 0.14], [8.77, 4.61, 6.45], [6.03, 5.89, 6.49], [3.83, 10.12, 6.58], [2.12, 4.94, 3.11], [3.1, 6.98, 5.61], [0.93, 3.53, 6.66], [9.23, 7.29, 1.19]], "O": [[9.15, 2.06, 9.4], [5.23, 3.41, 1.21], [5.9, 9.57, 3.93], [10.33, 4.98, 7.57], [5.12, 10.13, 0.7], [2.94, 7.75, 9.92], [6.42, 7.87, 5.49], [3.34, 2.42, 2.23], [6.33, 5.0, 3.27], [3.77, 8.8, 8.11], [1.86, 6.76, 4.14], [1.6, 9.49, 8.94], [2.74, 3.92, 7.35], [10.31, 3.24, 0.47], [0.74, 1.71, 7.18], [2.83, 0.17, 0.75], [6.58, 3.31, 9.57], [3.96, 1.76, 9.85], [10.17, 10.1, 2.65], [10.28, 7.4, 8.74], [0.45, 9.26, 4.7], [1.78, 4.29, 1.05], [1.97, 6.53, 7.31], [0.21, 5.49, 3.21], [7.49, 7.07, 3.46], [3.47, 8.56, 1.52], [3.09, 1.23, 7.49], [4.71, 5.67, 4.98], [5.66, 10.49, 6.76], [5.77, 8.02, 9.16], [1.6, 5.56, 9.5], [4.18, 8.62, 5.3], [1.83, 10.27, 6.28], [8.27, 5.46, 1.94], [2.19, 6.54, 1.23], [9.98, 3.17, 2.96], [6.04, 6.07, 0.02], [6.52, 1.99, 5.22], [7.75, 1.46, 7.44], [9.97, 3.57, 5.34], [9.88, 0.91, 0.81], [9.26, 10.04, 8.5], [7.86, 6.1, 5.61], [4.06, 4.52, 3.01], [4.54, 6.56, 7.71], [5.94, 1.23, 3.08], [5.48, 2.55, 7.62], [10.41, 7.77, 3.0], [1.73, 2.09, 10.5], [1.85, 0.52, 4.03], [7.17, 0.42, 9.88], [6.99, 4.41, 7.44], [1.53, 3.3, 4.25], [4.23, 1.92, 4.68], [10.47, 5.81, 0.68], [7.41, 7.99, 0.28], [7.35, 10.1, 2.1], [10.07, 9.07, 0.48], [4.15, 4.36, 9.28]], "Si": [[8.35, 0.77, 8.77], [0.62, 6.18, 8.23], [6.32, 1.37, 6.7]]}}, "density": {"method": "The volume that VASP's r²SCAN+rVV10 gave after the learned potential's quench.", "known_error": "It was 4% from the measured density (root mean square) in 45 oxide glasses and dense films.", "g_per_cm3": 2.36}, "thermal_conductivity": {"method": "Calculated by the harmonic theory of Allen and Feldman, in r²SCAN+rVV10 without spin, by our plane-wave PAW DFT code. That relaxed the cell's atoms again at its volume, to 0.003 eV/Å, and found its force constants by perturbation theory, at 500 eV and Γ. They were interpolated to 4×4×4 wavevectors, with the long-ranged forces of the Born charges. A mode's diffusivity sums its couplings to the others by the heat flux, and we gave that sum's delta function a Gaussian's standard deviation of 1.7 meV, which is four spacings of the lower half of the modes. The modes have Bose–Einstein statistics, and the structure is frozen at every temperature. Anharmonicity, the long free paths of sound waves, any electrons' heat and a film's interfaces are left out.", "known_error": "It usually reads low, and it failed its check on films. For about 55 bulk oxide glasses at room temperature, it gave a median 0.8 of the measured value, and 0.65 to 1.1 for eight in ten. About a quarter of those were measured as diffusivities, which we multiplied by our own heat capacities. For 19 oxide and nitride films the median was 0.8 too, but that range was 0.5 to 1.6, and it predicted the changes between one laboratory's films no better than assuming none. In–Zn and In–Ga–Zn oxides read 0.45 to 0.75, and no oxide of Hf or Zr could be checked. Other temperatures are nearly unchecked, and the cold values can be much lower still, as Si₃N₄'s was at 100 K.", "at_300_k_w_per_m_k": 0.801, "along_x_y_and_z_at_300_k_w_per_m_k": [0.794, 0.862, 0.745], "by_temperature_w_per_m_k": {"100 K": 0.389, "150 K": 0.545, "200 K": 0.657, "250 K": 0.739, "300 K": 0.801, "400 K": 0.887, "500 K": 0.943, "600 K": 0.982}}, "dielectric_response": {"method": "Perturbation theory in r²SCAN+rVV10 by our DFT code, on a shifted 2×2×2 mesh, with the ions' part from the harmonic modes at Γ. One soft mode can dominate that part in a cell.", "known_error": "These weren't themselves checked against measurements. In 356 oxide cells both constants were a median 2% above those of a method in VASP, whose static constant erred by about 25% against measured oxides. That one was 1.6 to 1.8 times too high for five of nine films with much La or Zr, and only 0.4 to 0.6 of the four highest measured constants, those of Nb₂O₅, SrTa₂O₆, LaLuO₃ and a bismuth borate.", "electronic_dielectric_constant": 2.39, "static_dielectric_constant": 5.09, "mean_born_charges_e": {"Al": 2.71, "B": 2.19, "Mg": 2.05, "O": -1.61, "Si": 3.07}}, "run_times": ["r²SCAN+rVV10 relaxation, perturbation theory with a field and Allen–Feldman sums in our DFT code (100 atoms): 376 s on 16 vCPUs (AMD EPYC)."]}